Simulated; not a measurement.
{"formula": "Sr2ScNbO6", "space_group": "P2_1/c", "property": "spin–orbit splittings at the band edges", "method": {"name": "r²SCAN with spin–orbit coupling", "program": "dft", "known_error": "In our tests on 11 semiconductors with no atom heavier than tellurium, r²SCAN's split-off energies were typically 5% under the measured ones (in Carrier and Wei, arXiv:cond-mat/0403409), while its gaps are usually too narrow, and its spin splittings have had only one test against measurement (Sakano et al., arXiv:1205.3005)."}, "notes": ["The bands, and so the gap, were made self-consistent with spin–orbit coupling, with no atom moved.", "The crystal has an inversion, which with time reversal keeps every level twofold, so no band's spins are split.", "Coordinates of k are in the reciprocal axes of the conventional cell.", "The remaining notes are on the crystal's structure and ground state.", "In a wide-gap oxide of Ti, V, Nb, Ta, Mo or W, the gap in r²SCAN is typically 0 to 15% below the measured edge of absorption, by our tests."], "caution": "Some of these results are doubtful; see the notes after them.", "structure": {"cell": {"a": 5.702, "b": 5.706, "c": 9.861, "beta": 125.27}, "sites": [["Sr", "4e", 0.2541, 0.0212, 0.7499], ["Sc", "2a", 0, 0, 0], ["Nb", "2d", 0.5, 0, 0.5], ["O", "4e", 0.1962, 0.0102, 0.2567], ["O", "4e", 0.2613, 0.7166, 0.0313], ["O", "4e", 0.3163, 0.229, 0.032]], "relaxed_in": "r²SCAN", "starting_structure": "a calculated one from the Materials Project"}, "values": {"r²SCAN_gap_without_the_coupling_eV": 3.54, "r²SCAN_gap_with_the_coupling_eV": 3.53, "valence_top_at": "zone-boundary point k = (0.5, 0.5, −0.5)", "conduction_bottom_at": "Γ", "valence_spin_splitting_meV": 0, "valence_spin_splitting_coefficient_α_eV_Å": 0, "conduction_spin_splitting_meV": 0, "conduction_spin_splitting_coefficient_α_eV_Å": 0}, "ground_state": {"method": "r²SCAN", "program": "dft", "energy_above_hull_meV_per_atom": 0, "magnetic_order": "none"}, "notes_on_the_results": {"notes": ["Without the coupling, the conduction edge at Γ has three levels within 71 meV. With it, the second pair of levels there lies 36 meV higher than the first, and the third 103 meV higher. The closest fit to one threefold level has a split-off energy of 68 meV, with the reverse of the coupling's sign in p orbitals. That doesn't count as a value, since without the coupling another level lies only 131 meV beyond them, and may be among those pairs.", "Without the coupling, the valence edge isn't a threefold level that lies clear of the other bands, so it gets no split-off energy."]}, "run_times": {"this_property": ["r²SCAN+SOC single point with band energies (20 atoms, 36 k-points, with a search for the band edges over many further k-points): 15 s on 16 vCPUs (AMD EPYC)."]}}